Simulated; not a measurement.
{"formula": "LaBi3Se6", "space_group": "P2_1/m", "property": "point defect", "of": {"defect": "Bi on La's site"}, "method": {"name": "r²SCAN+rVV10 supercell at one k-point, searched from several starting structures in PBEsol, corrected for its size, and set against HSE06's band edges", "program": "VASP 6.6.1, with our DFT code for the band edges and the permittivity, and pydefect 0.10.1 for the correction"}, "notes": ["Charges from +2 to 0 were calculated, in a supercell of 60 atoms whose images lie 12.1 Å apart. There, at one mean-value k-point, away from Γ, VASP relaxed ten defect structures with PBEsol, and then, with r²SCAN+rVV10, the best at each charge that the defect held. A relaxation stops, often at its first step in the second functional, once it is predicted to gain under 4 meV more in the first or 8 meV in the second, and that gain is counted. One that runs out of steps may have up to 50 meV left. The size correction (after Kumagai and Oba) uses a static permittivity of 24 to 43 by axis.", "Only the nearest neighbours are listed, so longer bonds may be left out.", "The remaining notes are on the crystal's structure and ground state.", "Without spin–orbit coupling, the gap in r²SCAN+rVV10 of a compound of Pb, Bi or Po can be far wider than the real one, as it is in PbTe and Bi₂Te₃.", "With spin–orbit coupling a gap in r²SCAN+rVV10 is usually too narrow, so it needn't be nearer the real one than the gap without."], "caution": "Some of these results are doubtful; see the notes after them.", "values": {"host_band_gap_eV": 1.57, "stable_charges": [0], "further_charges_may_be_stable": true, "transition_levels": [], "formation_energy_with_fermi_level_at_valence_band_top_eV": {"0": 0.17}, "formation_energy_with_fermi_level_in_mid_gap_eV": 0.17, "growth_for_these_energies": {"favours_the_defect": "most", "chemical_potentials_from_elements_at_0_K_eV": {"Bi": 0.0, "La": -4.79}, "in_equilibrium_with": ["solid Bi₂Se₃ from the Materials Project", "solid La₂Se₃ (structure by analogy)"]}}, "structure": {"cell": {"a": 12.213, "b": 4.164, "c": 12.117, "beta": 108.36}, "sites": [["La", "2e", 0.1918, 0.25, 0.0419], ["Bi", "2e", 0.3385, 0.25, 0.4434], ["Bi", "2e", 0.5978, 0.25, 0.1505], ["Bi", "2e", 0.9711, 0.25, 0.6905], ["Se", "2e", 0.1193, 0.25, 0.4758], ["Se", "2e", 0.2439, 0.25, 0.8015], ["Se", "2e", 0.5723, 0.25, 0.3958], ["Se", "2e", 0.6065, 0.25, 0.9229], ["Se", "2e", 0.7701, 0.25, 0.7508], ["Se", "2e", 0.9669, 0.25, 0.1111]], "relaxed_in": "r²SCAN+rVV10", "starting_structure": "a calculated one from the Alexandria database"}, "ground_state": {"method": "r²SCAN+rVV10", "program": "our DFT code", "energy_above_hull_meV_per_atom": 3, "magnetic_order": "none"}, "notes_on_the_results": {"notes": ["Aligned by the mean electrostatic potential, HSE06's valence-band top lies 0.18 eV below r²SCAN+rVV10's, and its conduction-band bottom 0.10 eV above r²SCAN+rVV10's, whose gap is 1.29 eV with the supercell's settings. These values leave out spin–orbit coupling, which narrows the ground state's gap by 0.72 eV. Unless it is said below, a deep level stays put while those edges move, so its depth changes by that edge's shift.", "The defect is neutral at every Fermi level, with no level in the gap.", "At a charge of 0, it has 8 Se at 2.81 to 3.42 Å, where La had 8 Se at 3.04 to 3.18 Å, and lies 0.3 Å off the site.", "These energies put the crystal 3 meV per atom above its competing phases of other formulas, which is within the functional's error, so it is taken as level with them, which narrows the chemical potentials' range or fixes them.", "No run was made at a negative charge, since the search stops where PBEsol shows no level of the defect's own for more electrons, so such a state isn't ruled out.", "The remaining notes are on the crystal's structure and ground state.", "The ground state's band edges weren't searched for again with spin–orbit coupling, so its gap with that may be too wide."], "on_the_method": {"known_error": "This sort of defect wasn't checked systematically, but donors' levels deeper than 0.1 eV were 0.4 eV from measured ones on average, and anion vacancies' 0.6 eV; formation energies were 0.5 eV off for Schottky and Frenkel pairs, nearly all in halides, and a like calculation of neutral oxygen vacancies was 0.8 eV off."}}, "run_times": {"this_property": ["Our DFT code, r²SCAN single point (20 atoms, 18 k-points): 16 s on 4 vCPUs (AMD EPYC).", "Our DFT code, r²SCAN single point (20 atoms, 81 k-points): 19 s on 16 vCPUs (Intel Xeon).", "Our DFT code, r²SCAN single point with band energies, 2 runs (20 atoms, 18 k-points): 16 s (bands at 34 k-points) and 33 s (bands at 67 k-points) on 16 vCPUs (AMD EPYC).", "Our DFT code, r²SCAN single point with band energies, 2 runs (20 atoms): 26 s (18 k-points, bands at 11 k-points) and 33 s (36 k-points, bands at 4 k-points) on 4 vCPUs (AMD EPYC).", "Our DFT code, HSE06 single point with band energies (20 atoms, 36 k-points, bands at 4 k-points): 94 min on 32 vCPUs (AMD EPYC).", "Our DFT code, r²SCAN DFPT Γ-point phonons, permittivity and Born charges with their ground state (20 atoms, 48 k-points, further k-points of its own for the field's response): 6.4 min on 16 vCPUs (AMD EPYC).", "pydefect, finite-size charge corrections, 5 runs: 2 to 3 s each on 4 vCPUs (AMD EPYC), summing to 11 s.", "Its runs, timed or not, include those on the perfect crystal, and any on an element, but not those behind its hull of competing phases."]}}